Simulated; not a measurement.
{"material": "ZnSe/Al₀.₆₈₇₅Ga₀.₃₁₂₅P₀.₆₂₅Sb₀.₃₇₅ on Ge(110)", "family": "junctions between semiconductors of different families", "design": {"substrate": "Ge", "face": "110", "first": "ZnSe", "second": "Al0.6875Ga0.3125P0.625Sb0.375"}, "junction": "ZnSe/Al₀.₆₈₇₅Ga₀.₃₁₂₅P₀.₆₂₅Sb₀.₃₇₅ on Ge(110)", "substrate": "Ge", "face": "110", "method": "VASP. Each layer is strained to the substrate's lattice and relaxed in r²SCAN+rVV10. Its band edges are HSE06's, plus the shift that spin–orbit coupling gives the valence edge in r²SCAN. A superlattice of the two, relaxed in r²SCAN, lines them up. An alloy's conduction edge is the centre of its lowest unfolded valley. Its valence edge comes from the centre of its cell's three top levels, split again by the standard three-band formula, with its parents' calculated splitting under this strain and the cell's own strength of spin–orbit coupling.", "check_against_measurements": {"summary": "Against 14 measured junctions between families, the barrier for holes missed by 0.38 eV on average and by up to 0.75. Ten have germanium or its tin alloy as one side, six of them from one laboratory, and all ten steps came out too large in size. Only two join a III–V to a II–VI, and both came out about 0.2 eV too small. The other two, with silicon and copper chloride, came out 0.6 eV too small, and silicon-rich layers were left out of these rules after that was seen. Ten were measured on (001), where the offset depends on the interface's make-up, and all were calculated on (110). Barriers for electrons missed by 0.34 on average, their changes were no better than predicting none, and the gaps weren't scored.", "properties": {"barrier for holes": {"bar": "missed, with values 0.38 eV off on average against a bar of 0.34, though its error in a change is 0.17 where predicting no change has 0.49", "least_change_taken_as_resolved": "0.65 eV"}}, "failed": {"barrier for electrons": "an error in a change of 0.34 eV, against a bar of 0.17 and 0.33 for predicting no change"}}, "limits": "The atoms are at rest and the interfaces abrupt. Each layer is taken as coherent and uniform, whether or not it could be grown so. This method's gaps are mostly too small, by up to about 0.3 eV in cubic III–V compounds, 0.5 in cubic II–VI ones and 0.9 in ZnO, so it can close a narrow gap that is really open. Real interfaces between families mix and dope each other, which is left out. Against the centre of the top levels in cells of 256 atoms, in r²SCAN without spin–orbit coupling, an alloy's valence edge was mostly within 0.04 eV, but up to 0.12 too low in alloys of very unlike anions, whose highest, partly localised level lay up to 0.18 above it. The small cell also mixes the valleys, so the conduction edge can lie 0.3 eV above the cell's lowest level, and is then uncertain by about 0.1.", "definition": "A barrier is the step in energy that a carrier meets in passing from the first layer into the second, as the mean of the superlattice's two interfaces. For electrons it is the second layer's conduction edge less the first's, and for holes the first layer's valence edge less the second's.", "barriers_eV": {"HSE06": {"electrons": 0.036, "holes": -1.039}, "HSE06 with spin–orbit coupling": {"electrons": 0.036, "holes": -1.024}}, "alignment_as_calculated": "of type II, with electrons in the first layer and holes in the second, whose edges lie 1.30 eV apart, though its smaller barrier is near enough to zero for the method's error to change the type", "first_layer": {"material": "ZnSe", "cell": "four atoms", "unstrained_a_by_Vegards_law_A": 5.647, "mean_strain_in_plane_percent": 0.05, "strain_along_growth_axis_percent": -0.03, "mean_tensile_stress_in_plane_GPa": 0.1, "mean_bond_lengths_A": {"Zn–Se": 2.446}, "band_gap_eV": {"HSE06": 2.442, "HSE06 with spin–orbit coupling": 2.319}, "HSE06_valleys_above_conduction_edge_eV": {"Γ": [0.0], "L": [1.22, 1.22, 1.22, 1.22], "X": [1.38, 1.38, 1.39], "Δ": [1.51, 1.51, 1.51]}, "r2SCAN_splitting_of_top_two_valence_bands_eV": 0.002, "structure_before_relaxing": {"cell_A": [[3.995, 0.0, 0.0], [0.0, 5.65, 0.0], [0.0, 0.0, 3.992]], "symbols": ["Zn", "Se", "Zn", "Se"], "positions_A": [[0.0, 0.0, 0.998], [0.0, 1.412, 2.994], [1.998, 2.825, 2.994], [1.998, 4.238, 0.998]]}, "structure_after_relaxing": {"cell_A": [[3.995, 0.0, 0.0], [0.0, 5.65, 0.0], [0.0, 0.0, 3.992]], "symbols": ["Zn", "Se", "Zn", "Se"], "positions_A": [[0.0, 0.0, 0.998], [0.0, 1.412, 2.994], [1.998, 2.825, 2.994], [1.998, 4.238, 0.998]]}}, "second_layer": {"material": "Al0.6875Ga0.3125P0.625Sb0.375", "cell": "one special quasirandom structure of 32 atoms", "unstrained_a_by_Vegards_law_A": 5.714, "mean_strain_in_plane_percent": -1.12, "strain_along_growth_axis_percent": 0.68, "mean_tensile_stress_in_plane_GPa": -1.6, "mean_bond_lengths_A": {"Al–P": 2.385, "Al–Sb": 2.601, "Ga–P": 2.395, "Ga–Sb": 2.586}, "band_gap_eV": {"HSE06": 1.439, "HSE06 with spin–orbit coupling": 1.331}, "HSE06_valleys_above_conduction_edge_eV": {"X": [0.15, 0.16, 0.0], "Δ": [0.22, 0.22, 0.06], "L": [0.8, 0.79, 0.57, 0.56], "Γ": [0.95]}, "splitting_of_top_two_valence_bands_from_its_parents_under_this_strain_eV": 0.087, "small_cells_own_highest_level_above_the_valence_edge_eV": 0.187, "structure_before_relaxing": {"cell_A": [[7.99, 0.0, 0.0], [0.0, 11.3, 0.0], [0.0, 0.0, 8.136]], "symbols": ["Al", "Sb", "Al", "Sb", "Al", "P", "Ga", "P", "Ga", "P", "Al", "P", "Ga", "P", "Al", "P", "Al", "Sb", "Al", "Sb", "Al", "P", "Al", "Sb", "Ga", "P", "Al", "Sb", "Al", "P", "Ga", "P"], "positions_A": [[0.0, 0.0, 1.017], [0.0, 1.412, 3.051], [1.998, 2.825, 3.051], [1.998, 4.238, 1.017], [0.0, 0.0, 5.085], [0.0, 1.412, 7.119], [1.998, 2.825, 7.119], [1.998, 4.238, 5.085], [0.0, 5.65, 1.017], [0.0, 7.062, 3.051], [1.998, 8.475, 3.051], [1.998, 9.888, 1.017], [0.0, 5.65, 5.085], [0.0, 7.062, 7.119], [1.998, 8.475, 7.119], [1.998, 9.888, 5.085], [3.995, 0.0, 1.017], [3.995, 1.412, 3.051], [5.993, 2.825, 3.051], [5.993, 4.238, 1.017], [3.995, 0.0, 5.085], [3.995, 1.412, 7.119], [5.993, 2.825, 7.119], [5.993, 4.238, 5.085], [3.995, 5.65, 1.017], [3.995, 7.062, 3.051], [5.993, 8.475, 3.051], [5.993, 9.888, 1.017], [3.995, 5.65, 5.085], [3.995, 7.062, 7.119], [5.993, 8.475, 7.119], [5.993, 9.888, 5.085]]}, "structure_after_relaxing": {"cell_A": [[7.99, 0.0, 0.0], [0.0, 11.3, 0.0], [0.0, 0.0, 8.136]], "symbols": ["Al", "Sb", "Al", "Sb", "Al", "P", "Ga", "P", "Ga", "P", "Al", "P", "Ga", "P", "Al", "P", "Al", "Sb", "Al", "Sb", "Al", "P", "Al", "Sb", "Ga", "P", "Al", "Sb", "Al", "P", "Ga", "P"], "positions_A": [[0.182, -0.037, 0.85], [0.065, 1.31, 3.083], [1.998, 3.016, 3.25], [1.995, 4.303, 0.984], [0.012, -0.198, 5.217], [0.062, 1.324, 7.05], [1.998, 2.767, 6.978], [2.001, 4.338, 5.169], [0.008, 5.931, 0.996], [0.041, 7.139, 3.104], [1.995, 8.527, 3.06], [1.998, 9.776, 0.968], [0.132, 5.778, 5.12], [0.038, 7.144, 7.077], [1.997, 8.477, 7.105], [1.998, 9.787, 5.124], [3.817, -0.038, 0.852], [3.936, 1.314, 3.085], [5.998, 2.842, 3.037], [5.996, 4.315, 0.934], [3.983, -0.196, 5.218], [3.937, 1.325, 7.052], [5.997, 2.569, 7.099], [5.989, 4.305, 5.146], [3.987, 5.923, 0.994], [3.95, 7.14, 3.095], [5.992, 8.4, 3.215], [5.996, 9.823, 0.988], [3.848, 5.799, 5.113], [3.953, 7.141, 7.079], [5.992, 8.354, 6.991], [5.992, 9.8, 5.139]]}}, "superlattice_before_relaxing": {"cell_A": [[7.99, 0.0, 0.0], [0.0, 11.3, 0.0], [0.0, 0.0, 32.238]], "symbols": ["Zn", "Se", "Zn", "Se", "Zn", "Se", "Zn", "Se", "Zn", "Se", "Zn", "Se", "Zn", "Se", "Zn", "Se", "Zn", "Se", "Zn", "Se", "Zn", "Se", "Zn", "Se", "Zn", "Se", "Zn", "Se", "Zn", "Se", "Zn", "Se", "Zn", "Se", "Zn", "Se", "Zn", "Se", "Zn", "Se", "Zn", "Se", "Zn", "Se", "Zn", "Se", "Zn", "Se", "Zn", "Se", "Zn", "Se", "Zn", "Se", "Zn", "Se", "Zn", "Se", "Zn", "Se", "Zn", "Se", "Zn", "Se", "Al", "Sb", "Al", "Sb", "Al", "P", "Ga", "P", "Ga", "P", "Al", "P", "Ga", "P", "Al", "P", "Al", "Sb", "Al", "Sb", "Al", "P", "Al", "Sb", "Ga", "P", "Al", "Sb", "Al", "P", "Ga", "P", "Al", "Sb", "Al", "Sb", "Al", "P", "Ga", "P", "Ga", "P", "Al", "P", "Ga", "P", "Al", "P", "Al", "Sb", "Al", "Sb", "Al", "P", "Al", "Sb", "Ga", "P", "Al", "Sb", "Al", "P", "Ga", "P"], "positions_A": [[7.99, 0.0, 0.998], [7.99, 1.412, 2.994], [1.998, 2.825, 2.994], [1.998, 4.238, 0.998], [7.99, 0.0, 4.99], [7.99, 1.412, 6.986], [1.998, 2.825, 6.986], [1.998, 4.238, 4.99], [7.99, 0.0, 8.981], [7.99, 1.412, 10.977], [1.998, 2.825, 10.977], [1.998, 4.238, 8.981], [7.99, 0.0, 12.973], [7.99, 1.412, 14.969], [1.998, 2.825, 14.969], [1.998, 4.238, 12.973], [7.99, 5.65, 0.998], [7.99, 7.062, 2.994], [1.998, 8.475, 2.994], [1.998, 9.888, 0.998], [7.99, 5.65, 4.99], [7.99, 7.062, 6.986], [1.998, 8.475, 6.986], [1.998, 9.888, 4.99], [7.99, 5.65, 8.981], [7.99, 7.062, 10.977], [1.998, 8.475, 10.977], [1.998, 9.888, 8.981], [7.99, 5.65, 12.973], [7.99, 7.062, 14.969], [1.998, 8.475, 14.969], [1.998, 9.888, 12.973], [3.995, 0.0, 0.998], [3.995, 1.412, 2.994], [5.993, 2.825, 2.994], [5.993, 4.238, 0.998], [3.995, 0.0, 4.99], [3.995, 1.412, 6.986], [5.993, 2.825, 6.986], [5.993, 4.238, 4.99], [3.995, 0.0, 8.981], [3.995, 1.412, 10.977], [5.993, 2.825, 10.977], [5.993, 4.238, 8.981], [3.995, 0.0, 12.973], [3.995, 1.412, 14.969], [5.993, 2.825, 14.969], [5.993, 4.238, 12.973], [3.995, 5.65, 0.998], [3.995, 7.062, 2.994], [5.993, 8.475, 2.994], [5.993, 9.888, 0.998], [3.995, 5.65, 4.99], [3.995, 7.062, 6.986], [5.993, 8.475, 6.986], [5.993, 9.888, 4.99], [3.995, 5.65, 8.981], [3.995, 7.062, 10.977], [5.993, 8.475, 10.977], [5.993, 9.888, 8.981], [3.995, 5.65, 12.973], [3.995, 7.062, 14.969], [5.993, 8.475, 14.969], [5.993, 9.888, 12.973], [0.182, 11.263, 16.817], [0.065, 1.31, 19.05], [1.998, 3.016, 19.217], [1.995, 4.303, 16.951], [0.012, 11.102, 21.184], [0.062, 1.324, 23.017], [1.998, 2.767, 22.945], [2.001, 4.338, 21.136], [0.008, 5.931, 16.963], [0.041, 7.139, 19.071], [1.995, 8.527, 19.027], [1.998, 9.776, 16.935], [0.132, 5.778, 21.087], [0.038, 7.144, 23.044], [1.997, 8.477, 23.072], [1.998, 9.787, 21.091], [3.817, 11.262, 16.819], [3.936, 1.314, 19.052], [5.998, 2.842, 19.004], [5.996, 4.315, 16.901], [3.983, 11.104, 21.185], [3.937, 1.325, 23.019], [5.997, 2.569, 23.066], [5.989, 4.305, 21.113], [3.987, 5.923, 16.961], [3.95, 7.14, 19.062], [5.992, 8.4, 19.182], [5.996, 9.823, 16.955], [3.848, 5.799, 21.08], [3.953, 7.141, 23.046], [5.992, 8.354, 22.958], [5.992, 9.8, 21.106], [0.182, 11.263, 24.952], [0.065, 1.31, 27.186], [1.998, 3.016, 27.353], [1.995, 4.303, 25.086], [0.012, 11.102, 29.32], [0.062, 1.324, 31.153], [1.998, 2.767, 31.08], [2.001, 4.338, 29.272], [0.008, 5.931, 25.099], [0.041, 7.139, 27.206], [1.995, 8.527, 27.163], [1.998, 9.776, 25.071], [0.132, 5.778, 29.223], [0.038, 7.144, 31.179], [1.997, 8.477, 31.208], [1.998, 9.787, 29.226], [3.817, 11.262, 24.954], [3.936, 1.314, 27.188], [5.998, 2.842, 27.14], [5.996, 4.315, 25.036], [3.983, 11.104, 29.32], [3.937, 1.325, 31.154], [5.997, 2.569, 31.201], [5.989, 4.305, 29.248], [3.987, 5.923, 25.097], [3.95, 7.14, 27.197], [5.992, 8.4, 27.317], [5.996, 9.823, 25.091], [3.848, 5.799, 29.215], [3.953, 7.141, 31.182], [5.992, 8.354, 31.094], [5.992, 9.8, 29.241]]}, "superlattice_after_relaxing": {"cell_A": [[7.99, 0.0, 0.0], [0.0, 11.3, 0.0], [0.0, 0.0, 32.238]], "symbols": ["Zn", "Se", "Zn", "Se", "Zn", "Se", "Zn", "Se", "Zn", "Se", "Zn", "Se", "Zn", "Se", "Zn", "Se", "Zn", "Se", "Zn", "Se", "Zn", "Se", "Zn", "Se", "Zn", "Se", "Zn", "Se", "Zn", "Se", "Zn", "Se", "Zn", "Se", "Zn", "Se", "Zn", "Se", "Zn", "Se", "Zn", "Se", "Zn", "Se", "Zn", "Se", "Zn", "Se", "Zn", "Se", "Zn", "Se", "Zn", "Se", "Zn", "Se", "Zn", "Se", "Zn", "Se", "Zn", "Se", "Zn", "Se", "Al", "Sb", "Al", "Sb", "Al", "P", "Ga", "P", "Ga", "P", "Al", "P", "Ga", "P", "Al", "P", "Al", "Sb", "Al", "Sb", "Al", "P", "Al", "Sb", "Ga", "P", "Al", "Sb", "Al", "P", "Ga", "P", "Al", "Sb", "Al", "Sb", "Al", "P", "Ga", "P", "Ga", "P", "Al", "P", "Ga", "P", "Al", "P", "Al", "Sb", "Al", "Sb", "Al", "P", "Al", "Sb", "Ga", "P", "Al", "Sb", "Al", "P", "Ga", "P"], "positions_A": [[7.998, 0.034, 0.856], [7.995, 1.333, 2.942], [2.001, 2.748, 2.921], [1.996, 4.172, 0.914], [8.001, -0.089, 4.925], [8.0, 1.329, 6.921], [2.005, 2.75, 6.911], [2.004, 4.167, 4.913], [7.999, -0.085, 8.919], [7.996, 1.339, 10.909], [2.005, 2.746, 10.896], [2.005, 4.164, 8.908], [8.006, -0.1, 12.883], [8.021, 1.322, 14.903], [2.0, 2.822, 14.945], [2.002, 4.142, 12.896], [7.996, 5.662, 0.775], [7.988, 6.96, 2.892], [2.002, 8.362, 2.923], [1.996, 9.846, 0.949], [7.999, 5.583, 4.918], [7.999, 6.984, 6.928], [2.005, 8.398, 6.931], [2.004, 9.791, 4.915], [8.001, 5.581, 8.94], [7.995, 6.97, 10.959], [2.003, 8.382, 10.945], [2.004, 9.797, 8.938], [8.006, 5.555, 12.979], [8.029, 7.056, 14.936], [2.001, 8.532, 15.057], [2.002, 9.801, 12.937], [3.987, 0.034, 0.853], [3.997, 1.333, 2.941], [5.996, 2.744, 2.975], [5.992, 4.164, 0.97], [3.998, -0.088, 4.925], [4.0, 1.329, 6.922], [6.0, 2.742, 6.93], [5.999, 4.171, 4.946], [3.999, -0.085, 8.92], [4.002, 1.338, 10.91], [6.0, 2.753, 10.895], [6.0, 4.17, 8.912], [3.99, -0.1, 12.885], [3.968, 1.321, 14.906], [5.994, 2.774, 14.914], [5.997, 4.149, 12.892], [3.987, 5.661, 0.775], [4.005, 6.959, 2.892], [5.996, 8.392, 2.909], [5.993, 9.853, 0.928], [4.0, 5.582, 4.918], [4.001, 6.984, 6.927], [6.0, 8.394, 6.909], [5.999, 9.801, 4.909], [4.0, 5.581, 8.939], [4.003, 6.971, 10.956], [5.999, 8.387, 10.901], [5.999, 9.802, 8.906], [3.988, 5.556, 12.975], [3.963, 7.057, 14.932], [5.997, 8.407, 14.875], [5.997, 9.818, 12.872], [0.155, 11.246, 16.923], [0.065, 1.39, 19.094], [1.995, 3.097, 19.289], [1.995, 4.36, 17.019], [0.005, 11.198, 21.243], [0.053, 1.412, 23.078], [1.993, 2.847, 23.025], [1.996, 4.409, 21.216], [0.004, 5.942, 17.193], [0.037, 7.241, 19.198], [1.99, 8.626, 19.112], [1.996, 9.816, 17.008], [0.121, 5.842, 21.177], [0.03, 7.222, 23.112], [1.991, 8.555, 23.132], [1.993, 9.884, 21.168], [3.84, 11.245, 16.928], [3.929, 1.393, 19.097], [5.994, 2.911, 19.014], [5.992, 4.387, 16.906], [3.98, 11.198, 21.245], [3.934, 1.412, 23.08], [5.99, 2.657, 23.126], [5.981, 4.363, 21.144], [3.987, 5.939, 17.184], [3.945, 7.243, 19.186], [5.988, 8.497, 19.269], [5.994, 9.811, 16.999], [3.846, 5.866, 21.166], [3.951, 7.22, 23.113], [5.988, 8.442, 23.032], [5.987, 9.897, 21.187], [0.176, 11.347, 25.005], [0.064, 1.376, 27.247], [1.994, 3.085, 27.436], [1.99, 4.378, 25.169], [0.003, 11.189, 29.396], [0.019, 1.41, 31.216], [1.994, 2.772, 31.109], [1.995, 4.421, 29.349], [0.001, 6.004, 25.152], [0.037, 7.232, 27.232], [1.989, 8.623, 27.207], [1.991, 9.863, 25.12], [0.117, 5.865, 29.215], [0.024, 7.14, 31.209], [1.993, 8.455, 31.186], [1.993, 9.862, 29.284], [3.811, 11.345, 25.006], [3.925, 1.376, 27.248], [5.991, 2.897, 27.22], [5.989, 4.384, 25.115], [3.984, 11.189, 29.397], [3.973, 1.413, 31.214], [5.993, 2.679, 31.276], [5.982, 4.394, 29.311], [3.983, 5.998, 25.149], [3.942, 7.233, 27.225], [5.986, 8.484, 27.384], [5.99, 9.913, 25.164], [3.849, 5.885, 29.214], [3.965, 7.145, 31.21], [5.992, 8.391, 31.152], [5.989, 9.872, 29.331]]}, "run_times": ["r²SCAN+rVV10 relaxation of a strained layer in VASP, 2 runs (4 to 32 atoms): 89 to 1,700 s each on 16 vCPUs (AMD EPYC).", "r²SCAN and HSE06 levels of a strained layer in VASP, 2 runs (4 to 32 atoms): 162 to 1,105 s each on 16 vCPUs (AMD EPYC).", "r²SCAN levels of a strained layer, without and with spin–orbit coupling, in VASP, 2 runs (4 to 32 atoms): 37 to 216 s each on 16 vCPUs (AMD EPYC, Intel Xeon).", "r²SCAN relaxation of the superlattice in VASP (128 atoms): 2,099 s on 60 vCPUs (AMD EPYC)."]}